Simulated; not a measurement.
{"material": "amorphous As₃₉Ge₂₄Se₃₇", "nominal_atomic_percent": {"As": 39.0, "Ge": 24.0, "Se": 37.0}, "how_its_cells_were_made": "A learned potential (a NEP) cooled 6 melts of about 99 atoms (starting temperature 1200 K) at 0.7 K/ps, under 0.3 GPa, and another, PET-MAD, annealed them. VASP, in r²SCAN+rVV10 without spin, then relaxed each glass's atoms and volume at 0 K. The melts were cooled under a load, which was chosen to bring six trial glasses near their measured densities. So fast a quench leaves more disorder than a real glass has, and the composition may really crystallise or unmix.", "cells": 6, "density": {"method": "The volume that VASP's r²SCAN+rVV10 gave after the learned potential's quench.", "known_error": "It was about 4% under the measured density in 32 chalcogenide glasses and films.", "g_per_cm3": 4.61}, "thermal_conductivity": {"method": "Calculated by the harmonic theory of Allen and Feldman, in r²SCAN+rVV10 without spin, by our plane-wave PAW DFT code. That relaxed each cell's atoms again at its volume, to 0.003 eV/Å, and found its force constants by perturbation theory, at 300 eV and Γ. They were interpolated to 4×4×4 wavevectors, with the long-ranged forces of the Born charges. Those forces are left out in cell 3, where the filled and empty levels at that k-point, which may be a defect's, lie within 0.5 eV, and the levels there are smeared by 0.05 eV. A mode's diffusivity sums its couplings to the others by the heat flux, and we gave that sum's delta function a Gaussian's standard deviation of 0.43 to 0.47 meV, which is four spacings of the lower half of the modes. The modes have Bose–Einstein statistics, and the structure is frozen at every temperature. Anharmonicity, the long free paths of sound waves, any electrons' heat and a film's interfaces are left out.", "known_error": "It usually reads low, and it failed its check on changes. For about 35 chalcogenide glasses and films at room temperature, it gave a median of about 0.75 of the measured value, and 0.6 to 1.15 for eight in ten. Most bulk selenides read about 0.7, as did Ge₂Sb₂Te₅, the best-measured film, while one laboratory's films and two Te-rich glasses mostly read high. It followed the changes among bulk Ge–Ga–Se glasses, but among like tellurides it did worse than assuming none. Other temperatures are unchecked, and many such glasses soften or crystallise below 600 K.", "numerical_tests": "In tests on about ten chalcogenide cells, another k-point moved the value at 300 K by up to 4%, and the recommended 500 eV by about 1% at most. Leaving out the Born charges' forces lowered it by 2 to 6%. VASP's force constants, with our own sum, gave 7% more in one cell. Twice the atoms moved GeSe₂'s by −1 ± 3%.", "at_300_k_w_per_m_k": 0.168, "its_standard_error_over_the_cells": 0.004, "by_cell_at_300_k_w_per_m_k": {"1": 0.158, "2": 0.161, "3": 0.177, "4": 0.177, "5": 0.176, "6": 0.157}, "thermal_diffusivity_at_300_k_mm2_per_s": 0.117, "by_temperature_w_per_m_k": {"100 K": 0.149, "150 K": 0.16, "200 K": 0.164, "250 K": 0.166, "300 K": 0.168, "400 K": 0.169, "500 K": 0.17, "600 K": 0.17}}, "minimum_thermal_conductivity": {"method": "Cahill and Pohl's formula, for comparison, with the speeds of sound from Voigt's averages of VASP's r²SCAN+rVV10 elastic constants. For those a learned potential proposed how the ions follow a strain.", "known_error": "It reads high. For about 35 chalcogenides, the value at 300 K was a median 1.3 times the measured one, and 1.1 to 2.1 for eight in ten. Such cells' Young's moduli average about 14% under the measured ones, so the speeds are probably a little low.", "longitudinal_and_transverse_speeds_km_per_s": [2.62, 1.45], "at_300_k_w_per_m_k": 0.33, "at_high_temperature_w_per_m_k": 0.34}, "thermodynamics": {"method": "Our harmonic sums over the same r²SCAN+rVV10 modes of our DFT code, at constant volume.", "known_error": "They weren't checked against measurements. They leave out anharmonicity, expansion, the glass transition and the configurational entropy.", "heat_capacity_j_per_g_k": {"100 K": 0.22, "150 K": 0.268, "200 K": 0.291, "250 K": 0.303, "300 K": 0.311, "400 K": 0.318, "500 K": 0.322, "600 K": 0.324}, "vibrational_entropy_at_300_k_j_per_k_and_mole_of_atoms": 38.8, "zero_point_energy_mev_per_atom": 28.3}, "vibrations": {"method": "Our sums over the same harmonic r²SCAN+rVV10 modes and Allen–Feldman diffusivities of our DFT code, with the cells pooled. A participation ratio is 1 where all atoms share a mode's energy equally.", "known_error": "They weren't checked against measurements. In four cells of various glasses, VASP's wavenumbers agreed within about 5 cm⁻¹ (root mean square). So small a cell describes the lowest band poorly, and overstates a localised mode's participation ratio.", "columns": ["per cent of the modes", "their mean diffusivity in mm²/s", "per cent of the conductivity at 300 K", "their mean participation ratio at Γ", "per cent of the infrared intensity at Γ, by the Born charges of cells 1, 2, 4, 5 and 6"], "by_wavenumber_per_cm": {"0 to 20": [1.4, 0.639, 8.3, 0.37, 0.1], "20 to 40": [6.6, 0.339, 20.1, 0.45, 1.1], "40 to 60": [9.1, 0.245, 20.0, 0.46, 2.0], "60 to 80": [10.0, 0.191, 17.2, 0.45, 2.8], "80 to 100": [9.8, 0.148, 13.0, 0.45, 4.2], "100 to 120": [8.3, 0.108, 7.9, 0.43, 3.9], "120 to 140": [5.8, 0.07, 3.6, 0.33, 3.0], "140 to 160": [2.7, 0.028, 0.7, 0.15, 2.4], "160 to 180": [3.6, 0.026, 0.8, 0.14, 6.4], "180 to 200": [5.2, 0.021, 0.9, 0.15, 7.2], "200 to 220": [5.9, 0.023, 1.1, 0.15, 10.1], "220 to 240": [9.1, 0.026, 1.9, 0.19, 16.8], "240 to 260": [10.1, 0.033, 2.7, 0.21, 18.8], "260 to 280": [7.0, 0.024, 1.3, 0.15, 11.2], "280 to 300": [4.0, 0.015, 0.5, 0.08, 6.7], "300 to 320": [1.3, 0.007, 0.1, 0.05, 3.0], "320 to 340": [0.1, 0.0, 0.0, 0.03, 0.1]}}, "dielectric_response": {"method": "Perturbation theory in r²SCAN+rVV10 by our DFT code, on one shifted k-point, with the ions' part from the harmonic modes at Γ. One soft mode can dominate that part in a cell, so these are medians over cells 1, 2, 4, 5 and 6.", "known_error": "These weren't checked against measurements, and defect levels in a quenched cell's gap can inflate them. In 99 chalcogenide cells the electronic constant was a median 6% above that of a method in VASP, and the static one 9%. In cells 1, 2, 4, 5 and 6, the program warned that the k-points may be too few for this response.", "electronic_dielectric_constant": 10.2, "static_dielectric_constant": 14.5, "mean_born_charges_e": {"As": 0.21, "Ge": 1.99, "Se": -1.52}}, "run_times": ["r²SCAN+rVV10 relaxation, perturbation theory with a field and Allen–Feldman sums in our DFT code, 5 runs (97 to 102 atoms): 889 to 1,034 s each on 16 vCPUs (AMD EPYC).", "r²SCAN+rVV10 relaxation, perturbation theory and Allen–Feldman sums in our DFT code (102 atoms): 866 s on 16 vCPUs (AMD EPYC)."]}